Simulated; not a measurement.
{"material": "amorphous B₀.₉Nb₀.₁O₁.₆ on GaN", "family": "amorphous insulators on GaN and silicon carbide", "design": {"channel": "GaN", "host": "B", "guest": "Nb", "share": 0.1, "nitrogen": 0}, "what": "one cell of amorphous B₀.₉Nb₀.₁O₁.₆", "formula": "Nb5B45O80", "method": "Quenched from the melt with the learned potential PET-MAD, which also gave the vibrations, and relaxed with its cell in r²SCAN (our DFT code). The gap with vibrations is from one snapshot, so its difference from the gap at rest is noisy. A gap is at Γ. It passes over one filled level for every 20 anions, and up to as many empty ones that are spread over fewer than ten atoms. The optical permittivity is from r²SCAN in VASP.", "check_against_measurements": {"summary": "Barriers for holes were compared with 18 photoemission values from three groups, mostly of simple oxides on GaN. A change of insulator within one group's values was 0.63 eV off, against 1.03 eV for predicting no change, but among the metal oxides alone it was hardly better than predicting no change. Barriers for electrons failed the same check (1.6 eV off, no better than no change), and oxynitrides, the interface's own dipole and the other properties are unchecked.", "properties": {"barrier for holes": {"bar": "missed, with an error in a change of 0.63 eV, where 0.5 was allowed and predicting no change gives 1.03", "least_change_taken_as_resolved": "0.65 eV"}}, "failed": {"barrier for electrons": "an error in a change of 1.63 eV, against a bar of 0.50 and 1.60 for predicting no change"}}, "known_limit": "Against 12 measured cases on GaN and SiC, ten of this method's conduction edges were within about 0.8 eV, as often high as low. MgO's was about 3 eV too low, and that of an oxide of Al and Ti 1.5 eV too high. So a change in the barrier for electrons between insulators was no better than predicting none.", "caveats": ["By our own rule, a cell is partly crystallised if its cations' strongest Bragg peak is over half a perfect crystal's. Glassy ones have 0.15 to 0.4 of it, and some lie between.", "The hybrid's gaps of these glasses can miss those of real films by about 2 eV either way. Silica's is 9.9 eV against a measured 8.9 (Afanas'ev and Stesmans, 2000), and MgO's barriers on GaN are 2.3 eV for holes and 0.1 for electrons, against a measured 1.2 and 2.8 (Supardan and colleagues, 2019)."], "quench_ps": 14.7, "partly_crystallised": false, "density_g_cm3": 1.753, "optical_permittivity_zz": 2.098, "gap_ev": {"r2scan": 4.795, "hse06": 5.985, "dielectric_dependent_pbe0": 9.145, "dielectric_dependent_pbe0_with_vibrations": 8.589}, "cations": {"B": {"anions_around": 3.0, "median_bond_angstrom": 1.366}, "Nb": {"anions_around": 5.2, "median_bond_angstrom": 1.923}}, "largest_force_left_ev_angstrom": 0.058, "structure_from_learned_potential": {"lattice_angstrom": [[12.682, 0.0, 0.0], [0.0, 12.682, 0.0], [0.0, 0.0, 12.682]], "sites_fractional": [["O", 0.5349, 0.9287, 0.1484], ["O", 0.1001, 0.3848, 0.1329], ["B", 0.6954, 0.9529, 0.3453], ["O", 0.3777, 0.2714, 0.7749], ["O", 0.3126, 0.5722, 0.4898], ["B", 0.5012, 0.0304, 0.1406], ["O", 0.5975, 0.9423, 0.3896], ["O", 0.4161, 0.0591, 0.083], ["O", 0.7419, 0.4684, 0.4735], ["B", 0.4576, 0.2945, 0.7072], ["O", 0.5646, 0.4371, 0.9646], ["B", 0.9649, 0.126, 0.9627], ["O", 0.9141, 0.4654, 0.591], ["B", 0.9607, 0.8272, 0.5659], ["O", 0.9597, 0.5129, 0.1327], ["B", 0.3066, 0.9175, 0.717], ["O", 0.672, 0.4788, 0.6803], ["B", 0.5469, 0.8642, 0.4422], ["B", 0.1821, 0.1542, 0.1193], ["O", 0.8246, 0.3336, 0.7497], ["B", 0.1812, 0.2345, 0.7981], ["B", 0.9543, 0.5361, 0.5201], ["B", 0.0559, 0.9437, 0.3325], ["B", 0.1187, 0.0855, 0.4589], ["O", 0.1067, 0.8333, 0.0154], ["O", 0.7756, 0.8884, 0.3722], ["B", 0.4777, 0.3717, 0.945], ["O", 0.9674, 0.7161, 0.9705], ["O", 0.2301, 0.249, 0.1224], ["B", 0.0628, 0.488, 0.1289], ["B", 0.3282, 0.3556, 0.397], ["O", 0.1555, 0.2857, 0.5335], ["O", 0.928, 0.9322, 0.1166], ["O", 0.0133, 0.7519, 0.5103], ["O", 0.8962, 0.5694, 0.435], ["O", 0.125, 0.2294, 0.7079], ["O", 0.8228, 0.3126, 0.3425], ["O", 0.1323, 0.5708, 0.1221], ["B", 0.2862, 0.6745, 0.5102], ["B", 0.0861, 0.6751, 0.5293], ["B", 0.262, 0.0589, 0.8435], ["Nb", 0.8518, 0.2982, 0.8922], ["O", 0.6369, 0.2001, 0.3301], ["Nb", 0.68, 0.3239, 0.399], ["O", 0.2302, 0.0653, 0.0808], ["B", 0.3264, 0.0499, 0.0281], ["B", 0.9755, 0.788, 0.7663], ["O", 0.5489, 0.7467, 0.1606], ["O", 0.7469, 0.284, 0.5428], ["O", 0.0525, 0.8168, 0.8372], ["O", 0.2904, 0.6326, 0.275], ["O", 0.9729, 0.8366, 0.672], ["O", 0.5664, 0.7609, 0.4206], ["O", 0.9335, 0.1882, 0.0514], ["B", 0.8642, 0.4641, 0.1244], ["B", 0.7614, 0.6054, 0.0249], ["O", 0.4831, 0.5946, 0.4079], ["O", 0.0801, 0.1329, 0.1522], ["O", 0.5041, 0.5517, 0.7229], ["O", 0.5507, 0.6524, 0.5723], ["O", 0.5514, 0.3345, 0.4802], ["O", 0.9466, 0.2279, 0.2363], ["Nb", 0.0585, 0.9537, 0.0954], ["O", 0.3555, 0.6554, 0.0522], ["B", 0.8925, 0.6839, 0.899], ["B", 0.1767, 0.2612, 0.43], ["B", 0.2046, 0.3533, 0.1379], ["O", 0.8435, 0.3676, 0.1659], ["B", 0.9853, 0.1888, 0.1461], ["O", 0.111, 0.9398, 0.241], ["O", 0.4587, 0.2414, 0.6144], ["B", 0.6649, 0.5246, 0.2709], ["O", 0.3812, 0.4451, 0.3722], ["O", 0.0315, 0.046, 0.9698], ["O", 0.6385, 0.4231, 0.2958], ["O", 0.5512, 0.1084, 0.1957], ["O", 0.2053, 0.149, 0.859], ["O", 0.8095, 0.6251, 0.9304], ["O", 0.4073, 0.7016, 0.8828], ["O", 0.4718, 0.8979, 0.5131], ["Nb", 0.278, 0.5761, 0.1528], ["O", 0.6854, 0.6745, 0.0581], ["B", 0.8707, 0.3042, 0.2485], ["B", 0.6152, 0.3372, 0.9645], ["B", 0.5254, 0.6736, 0.4687], ["B", 0.6161, 0.6661, 0.1409], ["O", 0.1103, 0.1074, 0.5651], ["O", 0.7813, 0.5162, 0.0811], ["O", 0.9184, 0.1626, 0.8729], ["O", 0.316, 0.897, 0.6124], ["O", 0.7167, 0.311, 0.962], ["B", 0.3967, 0.7593, 0.7935], ["B", 0.1306, 0.2064, 0.6034], ["O", 0.9563, 0.9024, 0.3346], ["B", 0.5693, 0.4669, 0.71], ["O", 0.3753, 0.2771, 0.4553], ["O", 0.6058, 0.5777, 0.2007], ["B", 0.3832, 0.8469, 0.5456], ["O", 0.9007, 0.714, 0.7947], ["O", 0.3355, 0.847, 0.794], ["O", 0.5259, 0.2724, 0.9544], ["B", 0.4648, 0.2846, 0.5155], ["B", 0.631, 0.1119, 0.2676], ["O", 0.4443, 0.8196, 0.0236], ["B", 0.8773, 0.895, 0.4061], ["O", 0.0946, 0.9884, 0.4238], ["O", 0.2845, 0.4236, 0.1527], ["B", 0.3241, 0.3341, 0.8462], ["O", 0.4457, 0.7292, 0.7021], ["O", 0.8934, 0.8917, 0.5135], ["Nb", 0.7836, 0.3983, 0.6211], ["O", 0.3248, 0.0238, 0.9246], ["B", 0.7963, 0.5365, 0.4093], ["O", 0.7079, 0.0367, 0.2784], ["O", 0.7524, 0.5714, 0.3173], ["O", 0.2632, 0.0114, 0.7473], ["B", 0.5092, 0.8319, 0.1092], ["O", 0.9396, 0.3905, 0.9363], ["O", 0.3632, 0.7503, 0.5001], ["B", 0.5019, 0.6439, 0.6667], ["B", 0.4016, 0.7269, 0.9867], ["O", 0.3773, 0.3951, 0.9181], ["O", 0.2261, 0.3354, 0.3676], ["O", 0.1514, 0.1642, 0.3904], ["B", 0.392, 0.5398, 0.4219], ["O", 0.1886, 0.7045, 0.5413], ["O", 0.0543, 0.5727, 0.5364], ["O", 0.2172, 0.3301, 0.8399], ["O", 0.5323, 0.3682, 0.7325], ["B", 0.0438, 0.7875, 0.9414]]}, "structure_after_r2scan": {"lattice_angstrom": [[13.152, -0.108, -0.363], [-0.108, 12.969, -0.751], [-0.363, -0.751, 12.444]], "sites_fractional": [["O", 0.5069, 0.8921, 0.1816], ["O", 0.1089, 0.3756, 0.1099], ["B", 0.6536, 0.9443, 0.3804], ["O", 0.4362, 0.2672, 0.7846], ["O", 0.286, 0.5542, 0.4338], ["B", 0.4633, 0.986, 0.1803], ["O", 0.5581, 0.9292, 0.414], ["O", 0.3637, 0.9958, 0.1475], ["O", 0.737, 0.4678, 0.4772], ["B", 0.4875, 0.3086, 0.7069], ["O", 0.6472, 0.4509, 0.9629], ["B", 0.9942, 0.1407, 0.9393], ["O", 0.9177, 0.4789, 0.582], ["B", 0.9482, 0.808, 0.5593], ["O", 0.9703, 0.49, 0.0921], ["B", 0.3267, 0.9015, 0.7418], ["O", 0.6943, 0.4444, 0.6921], ["B", 0.5106, 0.8504, 0.4559], ["B", 0.17, 0.1651, 0.1367], ["O", 0.875, 0.3287, 0.7164], ["B", 0.2455, 0.2291, 0.8376], ["B", 0.9386, 0.5569, 0.5216], ["B", 0.9864, 0.9821, 0.359], ["B", 0.0878, 0.1126, 0.4896], ["O", 0.0254, 0.8629, 0.0407], ["O", 0.7321, 0.89, 0.4183], ["B", 0.5715, 0.3729, 0.945], ["O", 0.8954, 0.7433, 0.9711], ["O", 0.2324, 0.247, 0.1289], ["B", 0.0701, 0.4714, 0.0878], ["B", 0.3406, 0.331, 0.3966], ["O", 0.2128, 0.2808, 0.5617], ["O", 0.885, 0.0257, 0.1113], ["O", 0.0136, 0.7683, 0.4845], ["O", 0.8637, 0.5963, 0.4571], ["O", 0.2042, 0.2482, 0.7411], ["O", 0.8088, 0.3214, 0.3122], ["O", 0.136, 0.5494, 0.0702], ["B", 0.2656, 0.6551, 0.4685], ["B", 0.073, 0.6838, 0.4908], ["B", 0.2665, 0.0425, 0.8781], ["Nb", 0.9263, 0.3068, 0.8571], ["O", 0.6338, 0.1959, 0.3075], ["Nb", 0.6796, 0.3239, 0.3802], ["O", 0.2017, 0.0651, 0.1239], ["B", 0.2894, 0.0224, 0.079], ["B", 0.9394, 0.7694, 0.7633], ["O", 0.5325, 0.7142, 0.17], ["O", 0.7657, 0.2834, 0.5124], ["O", 0.9969, 0.8204, 0.8497], ["O", 0.2913, 0.6453, 0.2246], ["O", 0.962, 0.7835, 0.6622], ["O", 0.5353, 0.75, 0.4293], ["O", 0.964, 0.2272, 0.0148], ["B", 0.8706, 0.496, 0.1141], ["B", 0.7439, 0.6141, 0.013], ["O", 0.4536, 0.5856, 0.3756], ["O", 0.068, 0.1726, 0.1587], ["O", 0.5772, 0.5813, 0.723], ["O", 0.5331, 0.6176, 0.548], ["O", 0.5663, 0.3335, 0.4728], ["O", 0.9429, 0.2938, 0.2003], ["Nb", 0.0108, 0.9991, 0.1141], ["O", 0.3549, 0.6163, 0.9983], ["B", 0.8408, 0.6878, 0.8853], ["B", 0.1923, 0.2537, 0.4526], ["B", 0.2103, 0.3498, 0.1249], ["O", 0.8276, 0.4333, 0.1813], ["B", 0.9936, 0.2408, 0.1239], ["O", 0.0365, 0.9843, 0.2668], ["O", 0.4925, 0.2503, 0.6103], ["B", 0.6506, 0.5191, 0.2708], ["O", 0.386, 0.4159, 0.3641], ["O", 0.0348, 0.057, 0.9719], ["O", 0.6292, 0.419, 0.2879], ["O", 0.5172, 0.0744, 0.2188], ["O", 0.2313, 0.1411, 0.8852], ["O", 0.7652, 0.6232, 0.9068], ["O", 0.425, 0.6875, 0.8554], ["O", 0.4346, 0.8802, 0.5238], ["Nb", 0.2781, 0.5643, 0.1065], ["O", 0.6601, 0.6641, 0.0521], ["B", 0.8596, 0.3493, 0.2294], ["B", 0.7091, 0.3639, 0.9388], ["B", 0.501, 0.6561, 0.4534], ["B", 0.6035, 0.6446, 0.1363], ["O", 0.1147, 0.1358, 0.5987], ["O", 0.8108, 0.5699, 0.0791], ["O", 0.9722, 0.165, 0.8371], ["O", 0.3019, 0.8571, 0.6386], ["O", 0.8095, 0.3601, 0.936], ["B", 0.4385, 0.7605, 0.7875], ["B", 0.1769, 0.2196, 0.635], ["O", 0.8947, 0.9298, 0.3568], ["B", 0.5979, 0.4782, 0.7112], ["O", 0.3974, 0.263, 0.4494], ["O", 0.6086, 0.5544, 0.1816], ["B", 0.3606, 0.8193, 0.5573], ["O", 0.8626, 0.7003, 0.7807], ["O", 0.3943, 0.8553, 0.8072], ["O", 0.6323, 0.2861, 0.9201], ["B", 0.4877, 0.2835, 0.5094], ["B", 0.6058, 0.0938, 0.2809], ["O", 0.4374, 0.784, 0.0285], ["B", 0.8357, 0.8983, 0.4339], ["O", 0.0231, 0.0318, 0.4579], ["O", 0.2866, 0.4222, 0.1357], ["B", 0.4039, 0.3186, 0.8789], ["O", 0.4896, 0.7369, 0.6956], ["O", 0.8722, 0.8703, 0.5315], ["Nb", 0.8027, 0.395, 0.6084], ["O", 0.2936, 0.9996, 0.9705], ["B", 0.7706, 0.5489, 0.4267], ["O", 0.6689, 0.0221, 0.3181], ["O", 0.7157, 0.582, 0.3416], ["O", 0.2787, 0.99, 0.7787], ["B", 0.4912, 0.7961, 0.1258], ["O", 0.0295, 0.389, 0.8869], ["O", 0.346, 0.7203, 0.5054], ["B", 0.5337, 0.6453, 0.6561], ["B", 0.4062, 0.6964, 0.9621], ["O", 0.4699, 0.3793, 0.95], ["O", 0.2384, 0.3078, 0.3801], ["O", 0.1257, 0.1734, 0.4165], ["B", 0.3754, 0.5195, 0.3913], ["O", 0.1712, 0.6941, 0.4666], ["O", 0.0366, 0.593, 0.522], ["O", 0.3052, 0.306, 0.9006], ["O", 0.522, 0.4098, 0.7278], ["B", 0.9736, 0.8093, 0.9541]]}, "run_times": ["r²SCAN and HSE06 on the channel's crystal in our DFT code (4 atoms): 11 s on 16 vCPUs (Intel Xeon).", "melt, quench and vibrations of the glass with PET-MAD, 6 runs (130 atoms): 2,353 to 3,696 s each on 4 vCPUs (AMD EPYC).", "r²SCAN relaxation of the glass in our DFT code, 6 runs (130 atoms): 389 to 1,082 s each on 16 vCPUs (AMD EPYC, Intel Xeon).", "levels of the glass in our DFT code, once with HSE06 and twice with dielectric-dependent PBE0, 6 runs (130 atoms): 243 to 851 s each on 16 vCPUs (AMD EPYC, Intel Xeon).", "melt and quench of the insulator on the channel with PET-MAD, 10 runs (307 atoms): 897 to 2,189 s each on 16 vCPUs (AMD EPYC, Intel Xeon).", "r²SCAN relaxation of the stack in our DFT code, 10 runs (397 atoms): 556 to 1,227 s each on 16 vCPUs (AMD EPYC, Intel Xeon)."]}